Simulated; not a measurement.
{"formula": "LaZr4Se8", "space_group": "R-3m", "property": "electric field gradients and quadrupole couplings", "method": {"name": "r²SCAN+rVV10", "program": "dft", "known_error": "In our tests on 74 crystals, 83 quadrupole couplings of various elements lay typically 10% from the measured ones, and within 25% four times in five, though small ones can be far off."}, "notes": ["The gradients are for atoms at rest. Vzz is the tensor's principal value of largest size. A coupling is the size of eQVzz/h, for the isotope's tabulated quadrupole moment Q (Stone, IAEA, INDC(NDS)-0833, 2021). A site's number counts its element's sites in the structure's order."], "structure": {"cell": {"a": 7.559, "c": 21.013}, "sites": [["La", "3a", 0, 0, 0], ["Zr", "3b", 0, 0, 0.5], ["Zr", "9d", 0.5, 0, 0.5], ["Se", "6c", 0, 0, 0.242], ["Se", "18h", 0.162, 0.838, 0.5774]], "relaxed_in": "r²SCAN+rVV10", "starting_structure": "a calculated one from the Alexandria database"}, "values": {"sites": {"La": {"Vzz_1e21_V_per_m2": -4.05, "asymmetry": 0.0, "Vzz_axis": "along c", "isotope": "139La", "quadrupole_coupling_size_MHz": 20.2, "highest_NQR_line_MHz": 4.33}, "Zr1": {"Vzz_1e21_V_per_m2": -3.85, "asymmetry": 0.0, "isotope": "91Zr", "quadrupole_coupling_size_MHz": 16.4, "highest_NQR_line_MHz": 4.91}, "Zr2": {"Vzz_1e21_V_per_m2": -3.1, "asymmetry": 0.07, "isotope": "91Zr", "quadrupole_coupling_size_MHz": 13.2, "highest_NQR_line_MHz": 3.96}, "Se1": {"Vzz_1e21_V_per_m2": 0.12, "asymmetry": 0.0}, "Se2": {"Vzz_1e21_V_per_m2": -2.15, "asymmetry": 0.38}}}, "ground_state": {"method": "r²SCAN+rVV10", "program": "dft", "energy_above_hull_meV_per_atom": 33, "magnetic_order": "none"}, "notes_on_the_results": {"notes": ["At Zr1, Zr2, Se1 and Se2, a coarser mesh of k-points may change the gradient by up to a quarter, or by 0.04 × 10²¹ V/m² where it is small."]}, "run_times": {"this_property": ["r²SCAN+rVV10 single point with electric field gradients, 2 runs (13 atoms): 10 s (675 k-points) and 16 s (320 k-points) on 16 vCPUs."]}}